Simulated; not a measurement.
{"formula": "Na2Fe(SO4)F3", "space_group": "P2_1/m", "property": "altermagnetism and spin splitting", "method": {"name": "r²SCAN+U (U = 2.5 eV on Fe)", "program": "dft", "known_error": "Its classing of a given order agreed with a second analysis for all 137 antiferromagnets in our tests, and r²SCAN overstated the largest splitting by 40% in the one metal that we set against photoemission (Yang et al., arXiv:2405.12575)."}, "notes": ["These values belong to the calculated collinear order, which may well not be the real one, and another order would have others.", "A mean splitting is over a k-mesh with points where symmetry allows no splitting, which in our tests made it typically 5% too low, and can hide most of a small one.", "The remaining notes are on the crystal's structure and ground state.", "In our tests on oxides, the gap in r²SCAN with a U missed measured ones by 0.5 eV on average, and was about as often too wide as too narrow.", "r²SCAN+U can choose the wrong magnetic order, or give one to a crystal that really has none."], "caution": "Some of these results are doubtful; see the notes after them.", "values": {"is_altermagnet": true, "largest_spin_moment_within_a_sphere_μB": 4.03, "wave_type": "d", "mean_splitting_in_the_top_1_eV_of_filled_states_eV": 0.026, "mean_splitting_in_the_bottom_1_eV_of_empty_states_eV": 0.0, "largest_splitting_in_those_filled_states_eV": 0.149, "is_clearly_below_other_sorts_of_order": false, "best_other_order_less_best_altermagnet_meV_per_magnetic_atom": -0.2}, "structure": {"cell": {"a": 5.665, "b": 7.385, "c": 6.907, "beta": 110.18}, "sites": [["Na", "2a", 0, 0, 0], ["Na", "2e", 0.0632, 0.25, 0.5921], ["Fe", "2d", 0.5, 0, 0.5], ["S", "2e", 0.5362, 0.25, 0.1191], ["O", "2e", 0.2745, 0.25, 0.9772], ["O", "2e", 0.7225, 0.25, 0.0181], ["O", "4f", 0.4204, 0.5858, 0.7442], ["F", "2e", 0.4556, 0.25, 0.5764], ["F", "4f", 0.147, 0.5063, 0.3496]], "relaxed_in": "r²SCAN+U (U = 2.5 eV on Fe)", "starting_structure": "a calculated one from the Materials Project"}, "ground_state": {"method": "r²SCAN+U", "program": "dft", "energy_above_hull_meV_per_atom": 3, "magnetic_order": "antiferromagnetic"}, "notes_on_the_results": {"notes": ["In the calculated order, spins are opposed in all of the Fe–Fe pairs at 3.69 Å. The real crystal's pattern can be another.", "It is an altermagnet, of d-wave type. No translation or inversion takes one spin's atoms to the other's, but a twofold screw rotation does. So the two spins' bands are split, with a sign that changes across two surfaces through Γ. Of the orders that were searched, the best that isn't an altermagnet lies within 0.5 meV per Fe of it, which is too close to rank. That compares the best order of each sort on the structure and k-points of the search's rougher runs, and so leaves out what each gains by relaxing. An order that alternates from cell to cell is no altermagnet. For each of the 7 distinct ways to double the cell, the one that is most like this order was also run, with no atom moved from this order's own relaxed structure. The lowest of those, which alternates across the (1 0 −1) planes, lies within 0.5 meV per Fe of it, which is too close to rank. The energy that is given for the best other order counts the lowest of the doubled cells too.", "The splittings leave out spin–orbit coupling, and are between each band and the same band of the other spin at its k-point. The largest splitting found in the top 1 eV of the filled states is 0.15 eV, between −0.77 and −0.62 eV from the valence top, at a point near k = (0.33, 0.25, 0.17). Bands are paired in order of energy, which understates a splitting where they cross. Here k is in the reciprocal axes of the conventional cell."]}, "run_times": {"this_property": ["r²SCAN+U single point, 8 runs (spin-polarised): from 19 s to 42 s (both of those: 44 atoms, 48 k-points) on 16 vCPUs (AMD EPYC), summing to 4.0 min."]}}